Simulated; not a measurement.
{"formula": "NbNi6Sb", "space_group": "Pmm2", "property": "plasma frequency and Fermi velocity", "method": {"name": "r²SCAN", "program": "The DFT code and BoltzTraP2 26.3.1", "known_error": "In our tests on 28 metals, its plasma frequencies missed the measured ones by 13% in the median and were mostly too high, most of all in the magnets Fe and FeSn, at 1.7 and 2.6 times the measured."}, "notes": ["BoltzTraP2 interpolated the bands from 888 irreducible k-points. The sums over the Fermi surface are at 300 K, without spin–orbit coupling. The plasma frequency is Drude's, unscreened. All electrons are taken to have one mean free path λ, which isn't calculated. Correlations that make electrons heavier are left out."], "structure": {"cell": {"a": 4.227, "b": 5.161, "c": 4.496}, "sites": [["Nb", "1a", 0, 0, 0], ["Ni", "1b", 0, 0.5, 0.0154], ["Ni", "1c", 0.5, 0, 0.6515], ["Ni", "2g", 0, 0.2507, 0.4936], ["Ni", "2h", 0.5, 0.2489, 0.1708], ["Sb", "1d", 0.5, 0.5, 0.6758]], "relaxed_in": "r²SCAN", "starting_structure": "a calculated one from the Open Quantum Materials Database"}, "values": {"plasma_frequency_eV": 3.37, "rms_fermi_velocity_1e5_m_per_s": 2.77, "resistivity_times_mean_free_path_1e-16_ohm_m2": 12.8, "lowest_plasma_frequency_eV": 3.01, "highest_plasma_frequency_eV": 3.82, "resistivity_times_mean_free_path_along_best_axis_1e-16_ohm_m2": 10.4, "resistivity_times_mean_free_path_along_worst_axis_1e-16_ohm_m2": 15.1}, "ground_state": {"method": "r²SCAN", "program": "dft", "energy_above_hull_meV_per_atom": 58, "magnetic_order": "none"}, "notes_on_the_results": {"notes": ["The plasma frequency is 3.82 eV along a, 3.22 along b and 3.01 along c, with a root mean square of 3.37. On their own k-mesh, these sums have 0.69 states per eV and atom at the Fermi level.", "The resistivity times λ is 10.4 × 10⁻¹⁶ Ω m² along a, 13.9 along b and 15.1 along c, with a harmonic mean of 12.8."]}, "run_times": {"this_property": ["r²SCAN single point with band energies (8 atoms, 480 k-points, bands at 140 k-points): 40 s on 4 vCPUs (Intel Xeon).", "r²SCAN single point with band energies, 4 runs (8 atoms, 480 k-points): from 17 s (bands at 320 k-points) to 52 s (bands at 888 k-points) on 16 vCPUs (Intel Xeon), summing to 2.1 min.", "BoltzTraP2, band interpolation and Boltzmann transport, 3 runs (8 atoms, 6 bands): from 4 s (330 irreducible k-points) to 6 s (888 irreducible k-points) on 4 vCPUs (Intel Xeon), summing to 15 s.", "Together these used 37 vCPU-minutes."]}}